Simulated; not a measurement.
{"formula": "Tl2MoOF5", "space_group": "I4mm", "property": "Bader charges", "method": {"name": "r²SCAN+U+rVV10 (U = 2.7 eV on Mo), with Bader's analysis of the density", "program": "our DFT code", "known_error": "In our tests on over 100 crystals, our DFT code's and VASP's mean charges of an element differed by 0.01 e in the median, and by about 0.3 e at most, in perchlorates, where our DFT code's match a calculation with all the electrons."}, "notes": ["A Bader charge is not an oxidation state: in a salt it's usually smaller, and in an alloy it also counts how the atoms share the space.", "Our own script averages the atoms' charges, and gives any maximum of the density on a bond between two like atoms of a non-metal or metalloid to those atoms.", "The values leave out spin–orbit coupling.", "The remaining notes are on the crystal's structure and ground state.", "r²SCAN+U+rVV10 can choose the wrong magnetic order, or give one to a crystal that really has none.", "A U can give moments to a compound with one d electron that really has none, as it does the metal SrVO₃, and VO₂, whose ions really pair."], "caution": "The crystal's structure or ground state is in some doubt; see the notes after the results.", "structure": {"cell": {"a": 6.021, "c": 8.596}, "sites": [["Tl", "4b", 0, 0.5, 0], ["Mo", "2a", 0, 0, 0.2529], ["O", "2a", 0, 0, 0.4514], ["F", "2a", 0, 0, 0.0179], ["F", "8c", 0.2289, 0.2289, 0.2249]], "relaxed_in": "r²SCAN+U+rVV10 (U = 2.7 eV on Mo)", "starting_structure": "a calculated one from the Alexandria database"}, "values": {"mean_charges_e": {"Tl": 0.9, "Mo": 2.77, "O": -0.92, "F": -0.73}, "mean_basin_volumes_Å3": {"Tl": 27.3, "Mo": 9.2, "O": 15.7, "F": 14.9}}, "ground_state": {"method": "r²SCAN+U+rVV10", "program": "our DFT code", "energy_above_hull_meV_per_atom": 18, "magnetic_order": "ferromagnetic", "kind_of_order_is_decided_in_this_method": false}, "notes_on_the_results": {"notes": ["The remaining notes are on the crystal's structure and ground state.", "The crystal's strongest bonds, judged by their lengths, formed layers before its relaxation, and now form a three-dimensional network.", "The magnetic order is undecided, since the lowest states are too close to rank with confidence.", "The gap depends on the order: in r²SCAN+U+rVV10 and on the same k-points, another state, with opposed spins and no net moment, has a gap that is 0.13 eV wider.", "The gap in r²SCAN+U+rVV10 may be too narrow, but a U on Mo or W can also open a gap in a crystal that is really a metal."]}, "run_times": {"this_property": ["Our DFT code, r²SCAN+U+rVV10 single point with Bader charges (9 atoms, 6×6×6 k-mesh, spin-polarised): 39 s on 4 vCPUs (AMD EPYC)."]}}